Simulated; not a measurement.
{"formula": "Co2Ga2Ge", "space_group": "P-3m1", "property": "surface energy and work function", "of": {"face": "(0 0 0 1)", "termination": "Ga, with Co at 1.13 Å beneath it as cut"}, "method": {"name": "r²SCAN on a slab", "program": "dft", "known_error": "In our r²SCAN tests, work functions were 0.2 eV too low on average and up to 0.7 (37 faces of 16 crystals), and five elements' mean surface energies within 21% of measurement; compounds' are untested."}, "notes": ["The slab has no spin, so any moment that Co would take up at the face is left out.", "The surface stress is rough: in our test on one face of a metal, it went from 0.8 to 1.9 N/m with the mesh and the thickness.", "The cut breaks 22.2 Ga–Ga (2.63 Å) and 14.8 Co–Ga (2.44 Å) bonds per nm², for the two new faces together.", "The slab is bare and stoichiometric. A learned potential (PET-OMat) chose its cut and starting positions, from which r²SCAN relaxed it. A reconstruction may have been missed, and no other thickness was tried.", "The remaining notes are on the crystal's structure and ground state.", "r²SCAN puts the magnetic metals Cr, Fe and Co too low in energy beside many of their compounds, so one that has been made can seem unstable, most of all where that element is among its competing phases."], "values": {"surface_energy_J_per_m2": 1.64, "work_function_eV": 4.71, "tensile_surface_stress_averaged_over_directions_N_per_m": 2.7, "outer_atoms_move_out_from_slab_middle_A": {"Ga": -0.02}}, "structure": {"cell": {"a": 3.952, "c": 4.909}, "sites": [["Co", "2d", "1/3", "2/3", 0.137], ["Ga", "2d", "1/3", "2/3", 0.6334], ["Ge", "1a", 0, 0, 0]], "relaxed_in": "r²SCAN", "starting_structure": "a calculated one from the Alexandria database", "slab": {"atoms": 15, "thickness_A": 14.7, "surface_cell": {"a": 3.95, "b": 3.95, "gamma": 120.0}}}, "ground_state": {"method": "r²SCAN", "program": "dft", "energy_above_hull_meV_per_atom": 16, "magnetic_order": "none"}, "run_times": {"this_property": ["The learned potential PET-OMat, first guess at the structure, which DFT may not use (5 atoms): 10 s on 4 vCPUs (AMD EPYC).", "The learned potential PET-OMat, screening and relaxations of candidate slabs, 3 runs (at most 112 atoms): from 30 s (1 face) to 3.2 min (12 faces) on 16 vCPUs (AMD EPYC), summing to 4.3 min.", "r²SCAN relaxation in a fixed cell, 2 runs (cell with vacuum): 38 s (30 atoms, 60 k-points, 4 steps) and 79 s (50 atoms, 36 k-points, 5 steps) on 16 vCPUs (AMD EPYC).", "r²SCAN relaxation in a fixed cell, 2 runs (cell with vacuum, 5 steps): 21 s (15 atoms, 100 k-points) and 4.2 min (25 atoms, 80 k-points) on 4 vCPUs.", "r²SCAN single point, 7 runs: from 13 s (5 atoms, 14×14×14 k-mesh) to 4.5 min (10 atoms, 1,539 k-points) on 4 vCPUs, summing to 14 min.", "r²SCAN single point (50 atoms, 81 k-points, cell with vacuum): 1.8 min on 16 vCPUs (AMD EPYC).", "Together these used 3.4 vCPU-hours.", "These runs were for 4 cuts of its faces together."]}}